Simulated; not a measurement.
{"formula": "Y4CuAl12", "space_group": "Im-3m", "property": "optical response and colour of a metal", "method": {"name": "r²SCAN", "program": "dft", "known_error": "In our tests on 21 metals, its reflectance near 633 nm missed the measured one by 4 percentage points in the median, but by 19 to 28 in copper, TiN and AuAl₂, and in an earlier test by 38 in VN."}, "notes": ["The spectrum is that of independent particles, without local fields or spin–orbit coupling. The free electrons' damping isn't calculated, but taken as 0.1 eV. The transitions between bands are smeared by 0.1 eV, and their lifetimes, which would smooth peaks and dips, are left out.", "A reflectance is a flat surface's at normal incidence, and the colour is that of its mirror reflection in daylight. They and ε are means over polarisations. The film is free-standing and has that mean ε, and the sunlight is AM1.5G. The sphere is far smaller than the wavelength, and a value for a range is a mean over photon energy.", "The lowest plasmon is taken as the first energy at which ε₁ rises through zero with an ε₂ under 2, or under 5 if that zero is sharp. The strongest peak of energy loss can lie far higher. Over 8 eV ε₁ often grazes zero, so the plasmon can be many eV wide, and another zero could have counted. Its energy hasn't been tested against measurement."], "values": {"unscreened_plasma_energy_of_free_electrons_eV": 3.75, "lowest_plasmon_eV": 14.9, "interband_onset_eV": null, "reflectance_percent": {"450 nm": 64, "550 nm": 59, "633 nm": 61, "650 nm": 61}, "permittivity_at_633_nm": {"ε1": -2.3, "ε2": 30}, "interband_ε2": {"0.5 eV": 79, "0.75 eV": 52, "1 eV": 42, "1.25 eV": 29, "1.5 eV": 30, "2 eV": 28, "3 eV": 18, "5 eV": 7.7}, "plasmonic_quality_−ε1/ε2_at_633_nm": 0.08, "colour_CIELAB": {"L*": 82, "a*": 2, "b*": -3, "C*": 4}, "sunlight_absorbed_by_an_opaque_piece_percent": 37, "daylight_through_a_10_nm_film_percent": 15, "absorption_of_a_small_sphere_in_water_um2_per_um3": {"400 to 700 nm": 10, "700 to 1350 nm": 4.3}, "mean_interband_ε2_from_800_to_2500_nm": 42}, "structure": {"cell": {"a": 8.598}, "sites": [["Y", "8c", 0.25, 0.25, 0.25], ["Cu", "2a", 0, 0, 0], ["Al", "12d", 0.25, 0, 0.5], ["Al", "12e", 0.2913, 0, 0]], "relaxed_in": "r²SCAN", "starting_structure": "a calculated one from the Alexandria database"}, "ground_state": {"method": "r²SCAN", "program": "dft", "energy_above_hull_meV_per_atom": 32, "magnetic_order": "none"}, "notes_on_the_results": {"notes": ["The mean ε₁ first rises through zero at 1.34 eV, but with an ε₂ of 28 that is too damped to count as a plasmon. The lowest zero that is sharp, or has little loss, is the plasmon at 14.90 eV.", "The mean ε₂ of the transitions between bands is already over 1 at 0.3 eV, the lowest energy that is looked at, so no onset is given. A clear window, in which it stays under 1 just above the plasmon, is looked for only where the plasmon lies under 5 eV.", "The absorption of a small sphere of it in water has no strong, clear peak between 0.5 and 5 eV, but rises to 64 μm² per μm³ by 5 eV. The sphere's plasmon needs ε₁ near −3.5 and a small ε₂."]}, "run_times": {"this_property": ["r²SCAN single point with independent-particle optics (17 atoms, 6×6×6 k-mesh, 165 bands, k·p interpolation between the k-points): 57 s on 4 vCPUs (AMD EPYC)."]}}